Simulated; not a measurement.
{"formula": "Ba2Sc2O5", "space_group": "Pnma", "property": "band gap", "method": {"name": "HSE06, without phonons or spin–orbit coupling, but for the values that name the coupling", "program": "dft"}, "caution": "The crystal's structure or ground state is in some doubt; see the notes after the results.", "structure": {"cell": {"a": 5.934, "b": 16.324, "c": 6.063}, "sites": [["Ba", "8d", 0.0025, 0.109, 0.4863], ["Sc", "4a", 0, 0, 0], ["Sc", "4c", 0.0307, 0.25, 0.9324], ["O", "4c", 0.3506, 0.25, 0.8426], ["O", "8d", 0.0094, 0.6372, 0.9509], ["O", "8d", 0.2481, 0.0076, 0.7478]], "relaxed_in": "r²SCAN", "starting_structure": "a calculated one from the Alexandria database"}, "values": {"band_gap_eV": 4.16, "gap_type": "direct", "valence_top_at": "Γ", "conduction_bottom_at": "Γ", "least_direct_gap_eV": 4.16, "band_gap_with_spin_orbit_eV": 4.16}, "ground_state": {"method": "r²SCAN", "program": "dft", "energy_above_hull_meV_per_atom": 33, "band_gap_eV": 3.17, "magnetic_order": "none"}, "notes_on_the_results": {"notes": ["Spin–orbit coupling doesn't change the gap in r²SCAN on this structure, and so is taken not to change HSE06's.", "The remaining notes are on the crystal's structure and ground state.", "Another structure of this formula, one from the Materials Project in space group Pbam, lies 15 meV per atom below the crystal."], "on_the_method": {"known_error": "In our tests on crystals other than halides to which it gave 4 to 6 eV, HSE06 missed 14 measured band gaps by 0.4 eV on average, nearly always too narrow, and 28 edges of absorption by as much, either way."}}, "run_times": {"this_property": ["HSE06 single point with band energies (36 atoms, 12 k-points, bands at 7 k-points): 61 s on 16 vCPUs (AMD EPYC).", "r²SCAN+SOC single point with band energies (36 atoms, 18 k-points, with a search for the band edges over many further k-points): 55 s on 16 vCPUs (AMD EPYC).", "Together these used 31 vCPU-minutes.", "Of these, the runs added for a study of the band edges with spin–orbit coupling (methods run: r²SCAN+SOC) used 15 vCPU-minutes.", "A calculation may also rest on runs that weren't added for it."]}}